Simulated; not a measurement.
{"step": "MoI4* + B* → MoI3* + BI*", "covered_by": "B*, 26 in the cell, or 23.2 a nm²", "face": "Mo(110)", "about": "Part of a network of reactions for the thermal atomic layer deposition of Mo on itself. The slab was cut from the crystal at rev-vdW-DF2's lattice (a = 3.149 Å), and is 6.7 Å thick, with its lowest 50% of atoms held. In rev-vdW-DF2's tests of this slab with Cl, CO and an adatom, a finer k-mesh than the energies' moved an energy of adsorption by up to 0.03 eV (1.5%), a wider cell (where the site was the same) by 0.02 eV (0.8%), and more held layers by 0.02 eV (0.9%), where the percentages are of those energies' mean size. ", "method": "Plane-wave PAW DFT in our DFT code. rev-vdW-DF2 made the structures and vibrations, from starts that learned potentials proposed, and r²SCAN+rVV10, optB88-vdW and RPBE are single points on those structures. optB88-vdW is close kin to rev-vdW-DF2, so their agreement shows little. RPBE has no dispersion, so it binds large fragments too weakly, to the slab and to each other. A star marks what is adsorbed. Energies are electronic, with no zero-point energy unless they say so. PET-MAD ran with D3 dispersion. The slab is Mo64, with its lowest 32 atoms held, in a cell of 1.12 nm² by 27.5 Å, with a dipole correction. Its k-mesh is 2×2 shifted for structures and 3×3 for energies, which are extrapolated from a Gaussian smearing of 0.2 eV. Each energy had a search for lower electronic states. rev-vdW-DF2's also tested for a magnet, and the other methods have spin only where it found one. In a bond or a structure the slab's atoms are marked (s) and the layer's (l), and z is from the slab's highest atom under the layer alone. Atoms count as bonded within 1.22 times the sum of their covalent radii plus 0.1 Å, and hollows of different stacking aren't told apart. Wavenumbers are with the slab held still, so by the reduced mass the stretch of a bond to one of its atoms is too low, by up to about half where that atom is much the lighter. The layer is held still too, so the stretch of a heavy atom's bond to one of its light atoms can be several times too low. The layer serves as the surface. Its atoms stay near their places in the lowest arrangement found in which all touch the slab, and none of the slab's moves by over about 1.8 Å. Each energy is taken against that layer alone. Whatever the equation names is added to the whole layer. Whether such a layer would form, or last at a process's temperature, isn't tested here. Each reactant and product is at its lowest found, in a cell of its own with the whole layer.", "the_layer_alone_in_rev-vdW-DF2": {"copies_by_their_bonds": {"B to 3 Mo": 22, "B to 4 Mo": 4}, "contacts_of_bonding_length_between_copies": {"B–B": 40}}, "search": "The learned potential PET-MAD began 36 scans and 80 guesses with the bonds half made, and refined the lowest.", "known_errors": ["Against 15 barriers of small molecules on Ru, Rh, Ir and NiAl, derived from measurements (three are those of functionals that match molecular beams, one of them RPBE), the mean absolute error was 0.41 eV (46% of the mean size) in rev-vdW-DF2, 0.50 (55%) in r²SCAN+rVV10, 0.35 (39%) in optB88-vdW and 0.16 (18%) in RPBE. On average rev-vdW-DF2 put the 7 from the gas 0.56 eV (77%) too low, the 5 splittings on the surface 0.29 eV (31%) too low and the 3 recombinations 0.28 eV (22%) too high. In rev-vdW-DF2, 29 differences between them of over 0.2 eV (0.87 on average) were 58% off, and 86% had the right sign. So rev-vdW-DF2 missed our pass mark (0.2 eV and 25%, with differences under 50% off and 85% right in sign). RPBE met it. Trends between faces are barely tested. No measured case had a halogen, a precursor or a large ligand, or was on Mo or a silicide.", "In all 26 whole reactions that were checked against tabulated enthalpies (of metal halides, carbonyls and RuO₄), all four methods put the way from the gaseous precursor to the film too far uphill, by a mean 1.6 to 1.9 eV a molecule (47% to 57% of the mean size). Their spread doesn't show this error, and how it's shared among the steps is unknown.", "That check is of clean faces. Among spectators only two values were checked, water's binding among O on Ru and CO's barrier to burning among O on Rh (with 0.44 of a layer, against the measured 0.5), and the mean absolute error was 0.18 eV (20% of the mean size) in rev-vdW-DF2, 0.33 (37%) in r²SCAN+rVV10, 0.18 (21%) in optB88-vdW and 0.27 (30%) in RPBE. These are too few for a pass.", "A lower arrangement may exist. A fragment that is no step's reactant has seldom had such a start.", "Of 161 random states and tops on covered faces, a search twice as long from another seed found one lower by over 0.1 eV for 29 (18%), by 1.12 eV at most, and only a higher one for 25. It found one for 1 of the 2 that had none.", "In 14 random cases with no spin in the narrower cells, VASP's r²SCAN+rVV10 gave the saddles' heights over their two ends within 0.008 eV of this program's on average (1.0% of their mean size), and 0.04 eV at worst."], "outcome": "Its barrier is unknown, which doesn't show that the step is slow. The search with the potential found no path from these reactants to these products.", "notes": ["The equation's B* is a further atom on the whole layer, which is often bound more weakly than the layer's own, and its coverage isn't the layer's. Handing the same piece to the layer's own atoms is another step, the plain splitting."], "run_times": ["a search for a fragment's layers with the learned potential PET-MAD (90 atoms): 1,291 s on 16 vCPUs (AMD EPYC).", "anneals by molecular dynamics, and relaxations with a learned potential, and not DFT (90 atoms): 108 s on one shared H100.", "relaxations with a learned potential, and not DFT (90 atoms): 1 s on one shared H100.", "rev-vdW-DF2 relaxation of a slab in our DFT code, 4 runs (90 atoms): 45 to 67 s each on 16 vCPUs (AMD EPYC).", "rev-vdW-DF2 single point on a slab in our DFT code, with a search for lower electronic states (90 atoms): 265 s on 16 vCPUs (AMD EPYC).", "a search for a fragment's poses with the learned potential PET-MAD (95 atoms): 753 s on 16 vCPUs (Intel Xeon).", "a search for a step's saddles with the learned potential PET-MAD (96 atoms): 3,161 s on 16 vCPUs (Intel Xeon)."]}